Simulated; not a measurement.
{"formula": "B4C", "space_group": "R-3m", "property": "the electronic and static permittivities, Born charges and optical vibrations at Γ", "method": {"name": "the dielectric response, starting from the crystal as relaxed in PBEsol", "program": "our DFT code", "run_in": "PBEsol", "as_run": ["Our DFT code calculated the response to a field and the vibrations at Γ by perturbation theory in PBEsol, for the relaxed crystal."], "by_quantity": ["birefringence: PBEsol, of the electrons alone, at long wavelengths; in size", "refractive index: PBEsol, of the electrons alone, at long wavelengths"], "in_general": "Perturbation theory gives the electronic permittivity and, except in most magnets, the Born charges. Where it can't take the ground state's functional, another stands in. Harmonic vibrations give the ions' part. Against measurements, r²SCAN's electronic permittivity was typically 5% off (HSE06's 2%), at worst 31% high or 66% low, and the top frequency 3%. Across 120 crystals, r²SCAN's static permittivity was typically 4% off below 20, and 21% above. Our DFT code gives the electrons' response and force constants. A repeat uses VASP. Our own scripts take slopes where runs give only forces or Berry phases, impose symmetry and sum rules, find the modes, and apply Gonze and Lee's formulas.", "caveats": ["In our tests r²SCAN's ε∞ was 7% above measurement in GaAs, but 29% in Cu₂O, whose band edge has d states.", "This is the ideal B₁₂(CCC) structure that was first published. Real boron carbide has mostly B₁₁C icosahedra and C–B–C chains, and a model of that is calculated apart."]}, "notes": ["Our DFT code calculated the response to a field and the vibrations at Γ by perturbation theory in PBEsol, for the relaxed crystal."], "caution": "Some of these results are doubtful; see the notes after them.", "values": {"electronic_permittivity": 8.38, "static_permittivity": 9.3, "refractive_index": 2.896, "birefringence": 0.292, "lowest_optical_vibration_at_Γ_in_cm⁻¹": 421, "highest_vibration_at_Γ_without_the_longitudinal_shift_in_cm⁻¹": 1720, "highest_vibration_at_Γ_with_the_longitudinal_shift_in_cm⁻¹": 1772}, "structure": {"cell": {"a": 5.617, "c": 12.06}, "sites": [["B", "18h", 0.1079, 0.8921, 0.3862], ["B", "18h", 0.1656, 0.8344, 0.1405], ["C", "3a", 0, 0, 0], ["C", "6c", 0, 0, 0.1104]], "relaxed_in": "PBEsol", "starting_structure": "a calculated one from the Materials Project"}, "notes_on_the_results": {"notes": ["Electronic permittivity ε∞, with the ions held: 7.81 in the plane of a and b and 9.53 along c, with a mean of 8.38. Well below the gap and above the vibrations, the mean gives a refractive index of 2.896, and the birefringence is 0.292, with the higher index for a field along c. In PBEsol, whose gaps are usually too narrow, the least direct gap is only 1.48 eV, so the index and the figures that follow from it may be too large. In our tests r²SCAN's ε∞ was 7% above measurement in GaAs, but 29% in Cu₂O, whose band edge has d states.", "Born charges in e, as means over directions: B1 −0.08 (principal values −0.29, −0.20 and +0.25), B2 +0.26 (principal values −0.36, −0.11 and +1.24), C1 +2.99 (principal values +1.39, +1.39 and +6.18), C2 −2.02 (principal values −2.64, −1.72 and −1.72).", "Static permittivity, with the ions free and the cell held: 8.45 in the plane of a and b and 11.0 along c, with a mean of 9.31. Of the 0.93 that the ions add to the mean, 0.21 comes from the vibration at 861 cm⁻¹ (kinetic energy 97% B), 0.19 from that at 1720 cm⁻¹ (98% C) and 0.17 from that at 1006 cm⁻¹ (84% B and 16% C). The polar vibrations' mean frequency, weighted by what each adds and taken over inverse squares, is 745 cm⁻¹.", "Optical vibrations at Γ, without the longitudinal shift, run from 421 to 1720 cm⁻¹, and number 42. The lowest one's kinetic energy is 72% C and 28% B, and the highest one's 98% C. With the field that a long polar wave brings, the highest frequency in any direction is 1772 cm⁻¹."], "on_the_method": {"caveats": ["In PBEsol, whose gaps are usually too narrow, the least direct gap is only 1.48 eV, so the index and the figures that follow from it may be too large."]}}, "run_times": {"this_calculation": ["Our DFT code, PBEsol DFPT Γ-point phonons, permittivity and Born charges with their ground state (15 atoms, 6×6×6 k-mesh, 6×6×6 k-mesh for the field's response in a reduced basis): 2.2 min on 16 vCPUs (Intel Xeon)."]}}